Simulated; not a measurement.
{"formula": "Pd5Sn7", "space_group": "C2", "property": "Bader charges", "method": {"name": "r²SCAN, with Bader's analysis of the density", "program": "our DFT code", "known_error": "In our tests on over 100 crystals, our DFT code's and VASP's mean charges of an element differed by 0.01 e in the median, and by about 0.3 e at most, in perchlorates, where our DFT code's match a calculation with all the electrons."}, "notes": ["Sites are numbered by element in the order of the structure's list, and are given only where an element's atoms differ by 0.05 e or more.", "A Bader charge is not an oxidation state: in a salt it's usually smaller, and in an alloy it also counts how the atoms share the space.", "Our own script averages the atoms' charges, and gives any maximum of the density on a bond between two like atoms of a non-metal or metalloid to those atoms.", "Electrons between the atoms, as in an electride, count as an atom's unless the density has a maximum there.", "The values leave out spin–orbit coupling."], "structure": {"cell": {"a": 13.134, "b": 4.364, "c": 9.601, "beta": 111.33}, "sites": [["Pd", "2a", 0, 0, 0], ["Pd", "4c", 0.1167, 0.0242, 0.3194], ["Pd", "4c", 0.1289, 0.0114, 0.8057], ["Sn", "2b", 0, 0.8577, 0.5], ["Sn", "4c", 0.0066, 0.5096, 0.8246], ["Sn", "4c", 0.2295, 0.0132, 0.1189], ["Sn", "4c", 0.2463, 0.0279, 0.6198]], "relaxed_in": "r²SCAN", "starting_structure": "a calculated one from the Materials Project"}, "values": {"mean_charges_e": {"Pd": -0.66, "Sn": 0.47}, "charges_of_unlike_sites_e": {"Pd1": -0.54, "Pd2": -0.7, "Pd3": -0.68, "Sn1": 0.33, "Sn2": 0.55, "Sn3": 0.5, "Sn4": 0.44}, "mean_basin_volumes_Å3": {"Pd": 19.8, "Sn": 22.5}}, "ground_state": {"method": "r²SCAN", "program": "our DFT code", "energy_above_hull_meV_per_atom": 43, "magnetic_order": "none"}, "run_times": {"this_property": ["Our DFT code, r²SCAN single point with Bader charges (12 atoms, 400 k-points): 43 s on 16 vCPUs (Intel Xeon)."]}}